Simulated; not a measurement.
{"formula": "NaSrBiO3", "space_group": "P2_1/m", "property": "band gap", "method": {"name": "HSE06, without phonons or spin–orbit coupling, but for the values that name the coupling", "program": "dft", "known_error": "In our tests on 56 compounds of Tl, Pb or Bi, HSE06 without spin–orbit coupling missed the measured gap by 0.5 eV on average, and was usually too wide."}, "notes": ["HSE06's band edges were sought on its k-mesh, at points where the ground state's bands lie at or near their edges, and where its own levels pointed to a narrower gap. So a place that symmetry doesn't fix is usually taken from those bands, and is only rough.", "The change that spin–orbit coupling makes to the gap is from HSE06 made self-consistent with it.", "In our tests on 16 gaps under 4 eV, HSE06 with the coupling was 0.2 eV narrower than measured on average, and it can be 1 eV narrower in an ionic crystal.", "Coordinates of k are in the reciprocal axes of the conventional cell."], "structure": {"cell": {"a": 6.46, "b": 3.503, "c": 8.65, "beta": 94.8}, "sites": [["Na", "2e", 0.2083, 0.25, 0.0118], ["Sr", "2e", 0.5851, 0.25, 0.3204], ["Bi", "2e", 0.8994, 0.25, 0.6767], ["O", "2e", 0.2838, 0.25, 0.4846], ["O", "2e", 0.6447, 0.25, 0.8158], ["O", "2e", 0.9275, 0.25, 0.1795]], "relaxed_in": "r²SCAN", "starting_structure": "a calculated one from the Alexandria database"}, "values": {"band_gap_eV": 3.31, "gap_type": "indirect", "valence_top_at": "near k = (0, 0.35, 0)", "conduction_bottom_at": "zone-boundary point k = (0.5, 0, 0)", "least_direct_gap_eV": 3.47, "least_direct_gap_at": "zone-boundary point k = (0.5, 0, 0)", "band_gap_with_spin_orbit_eV": 3.02, "least_direct_gap_with_spin_orbit_eV": 3.2}, "ground_state": {"method": "r²SCAN", "program": "dft", "energy_above_hull_meV_per_atom": 53, "band_gap_eV": 2.69, "band_gap_with_spin_orbit_eV": 2.41, "magnetic_order": "none"}, "run_times": {"this_property": ["HSE06 single point with band energies, 2 runs (12 atoms): 10 s (30 k-points, bands at 3 k-points) and 38 s (70 k-points, bands at 8 k-points) on 16 vCPUs.", "HSE06+SOC single point with band energies (12 atoms, 30 k-points, bands at 3 k-points): 99 s on 16 vCPUs (Intel Xeon).", "Together these used 39 vCPU-minutes."]}}